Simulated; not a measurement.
{"formula": "C13H18BrNO2S", "space_group": "P-1", "property": "electric field gradients and quadrupole couplings", "method": {"name": "r²SCAN+rVV10", "program": "dft", "known_error": "In our tests on 74 crystals, 83 quadrupole couplings of various elements lay typically 10% from the measured ones, and within 25% four times in five, though small ones can be far off."}, "notes": ["The gradients are for atoms at rest. Vzz is the tensor's principal value of largest size. A coupling is the size of eQVzz/h, for the isotope's tabulated quadrupole moment Q (Stone, IAEA, INDC(NDS)-0833, 2021). A site's number counts its element's sites in the structure's order.", "Our tests had no ²H, and no ¹⁴N in a molecule. Where water or a CH₃, NH₃ or NH₄ group turns, a measured coupling is an average, and can be far smaller.", "The remaining notes are on the crystal's structure and ground state.", "In a crystal of molecules, the gap in r²SCAN+rVV10 was typically 35 to 45% narrower than by G₀W₀ in our tests."], "caution": "Some of these results are doubtful; see the notes after them.", "structure": {"cell": {"a": 6.687, "b": 9.168, "c": 11.466, "alpha": 75.54, "beta": 79.87, "gamma": 87.85}, "sites": [["C", "2i", 0.0177, 0.1275, 0.2109], ["C", "2i", 0.0225, 0.8202, 0.589], ["C", "2i", 0.0658, 0.2264, 0.5074], ["C", "2i", 0.0987, 0.1703, 0.3008], ["C", "2i", 0.0979, 0.4512, 0.857], ["C", "2i", 0.136, 0.3665, 0.7562], ["C", "2i", 0.1892, 0.9049, 0.7692], ["C", "2i", 0.2292, 0.8552, 0.5704], ["C", "2i", 0.2937, 0.5243, 0.8663], ["C", "2i", 0.3131, 0.8976, 0.6595], ["C", "2i", 0.303, 0.249, 0.7754], ["C", "2i", 0.4573, 0.4061, 0.8919], ["C", "2i", 0.4968, 0.3137, 0.7978], ["H", "2i", -0.0188, 0.5362, 0.8375], ["H", "2i", 0.0212, 0.3415, 0.5106], ["H", "2i", 0.0095, 0.154, 0.5978], ["H", "2i", -0.0024, 0.311, 0.7504], ["H", "2i", 0.0381, 0.374, 0.9449], ["H", "2i", 0.116, 0.1197, 0.1267], ["H", "2i", 0.0787, 0.1343, 0.9213], ["H", "2i", 0.1825, 0.4466, 0.6678], ["H", "2i", 0.2313, 0.2224, 0.4898], ["H", "2i", 0.2592, 0.1974, 0.2841], ["H", "2i", 0.2665, 0.586, 0.9375], ["H", "2i", 0.3251, 0.8478, 0.4853], ["H", "2i", 0.3398, 0.202, 0.6953], ["H", "2i", 0.3474, 0.6067, 0.7803], ["H", "2i", 0.4098, 0.3259, 0.9807], ["H", "2i", 0.3939, 0.7754, 0.1799], ["H", "2i", 0.4737, 0.923, 0.6457], ["H", "2i", 0.4002, 0.5432, 0.1033], ["O", "2i", 0.1942, 0.8646, 1.0016], ["O", "2i", 0.5113, 0.9506, 0.852], ["N", "2i", 0.2287, 0.1276, 0.8845], ["S", "2i", 0.2941, 0.9549, 0.8849], ["Br", "2i", 0.3689, 0.5573, 0.3616]], "relaxed_in": "r²SCAN+rVV10", "starting_structure": "a measured one from the Crystallography Open Database"}, "values": {"sites": {"C1": {"Vzz_1e21_V_per_m2": 3.22, "asymmetry": 0.18}, "C2": {"Vzz_1e21_V_per_m2": 3.5, "asymmetry": 0.19}, "C3": {"Vzz_1e21_V_per_m2": 0.76, "asymmetry": 0.19}, "C4": {"Vzz_1e21_V_per_m2": 2.84, "asymmetry": 0.07}, "C5": {"Vzz_1e21_V_per_m2": -0.5, "asymmetry": 0.92}, "C6": {"Vzz_1e21_V_per_m2": 0.85, "asymmetry": 0.53}, "C7": {"Vzz_1e21_V_per_m2": -2.06, "asymmetry": 0.1}, "C8": {"Vzz_1e21_V_per_m2": 2.66, "asymmetry": 0.13}, "C9": {"Vzz_1e21_V_per_m2": -0.61, "asymmetry": 0.8}, "C10": {"Vzz_1e21_V_per_m2": 2.97, "asymmetry": 0.2}, "C11": {"Vzz_1e21_V_per_m2": 3.1, "asymmetry": 0.3}, "C12": {"Vzz_1e21_V_per_m2": 0.81, "asymmetry": 0.42}, "C13": {"Vzz_1e21_V_per_m2": 4.94, "asymmetry": 0.2}, "H1": {"Vzz_1e21_V_per_m2": 2.76, "asymmetry": 0.01, "isotope": "2H", "quadrupole_coupling_size_MHz": 0.191, "highest_NQR_line_MHz": 0.144}, "H2": {"Vzz_1e21_V_per_m2": 2.79, "asymmetry": 0.03, "isotope": "2H", "quadrupole_coupling_size_MHz": 0.193, "highest_NQR_line_MHz": 0.146}, "H3": {"Vzz_1e21_V_per_m2": 2.78, "asymmetry": 0.04, "isotope": "2H", "quadrupole_coupling_size_MHz": 0.192, "highest_NQR_line_MHz": 0.146}, "H4": {"Vzz_1e21_V_per_m2": 2.74, "asymmetry": 0.03, "isotope": "2H", "quadrupole_coupling_size_MHz": 0.189, "highest_NQR_line_MHz": 0.143}, "H5": {"Vzz_1e21_V_per_m2": 2.7, "asymmetry": 0.02, "isotope": "2H", "quadrupole_coupling_size_MHz": 0.187, "highest_NQR_line_MHz": 0.141}, "H6": {"Vzz_1e21_V_per_m2": 2.8, "asymmetry": 0.06, "isotope": "2H", "quadrupole_coupling_size_MHz": 0.194, "highest_NQR_line_MHz": 0.148}, "H7": {"Vzz_1e21_V_per_m2": 3.08, "asymmetry": 0.21, "isotope": "2H", "quadrupole_coupling_size_MHz": 0.213, "highest_NQR_line_MHz": 0.171}, "H8": {"Vzz_1e21_V_per_m2": 2.72, "asymmetry": 0.02, "isotope": "2H", "quadrupole_coupling_size_MHz": 0.188, "highest_NQR_line_MHz": 0.142}, "H9": {"Vzz_1e21_V_per_m2": 2.82, "asymmetry": 0.05, "isotope": "2H", "quadrupole_coupling_size_MHz": 0.195, "highest_NQR_line_MHz": 0.148}, "H10": {"Vzz_1e21_V_per_m2": 2.87, "asymmetry": 0.06, "isotope": "2H", "quadrupole_coupling_size_MHz": 0.198, "highest_NQR_line_MHz": 0.152}, "H11": {"Vzz_1e21_V_per_m2": 2.77, "asymmetry": 0.02, "isotope": "2H", "quadrupole_coupling_size_MHz": 0.191, "highest_NQR_line_MHz": 0.145}, "H12": {"Vzz_1e21_V_per_m2": 2.86, "asymmetry": 0.07, "isotope": "2H", "quadrupole_coupling_size_MHz": 0.198, "highest_NQR_line_MHz": 0.152}, "H13": {"Vzz_1e21_V_per_m2": 2.61, "asymmetry": 0.06, "isotope": "2H", "quadrupole_coupling_size_MHz": 0.181, "highest_NQR_line_MHz": 0.138}, "H14": {"Vzz_1e21_V_per_m2": 2.72, "asymmetry": 0.02, "isotope": "2H", "quadrupole_coupling_size_MHz": 0.188, "highest_NQR_line_MHz": 0.142}, "H15": {"Vzz_1e21_V_per_m2": 2.66, "asymmetry": 0.02, "isotope": "2H", "quadrupole_coupling_size_MHz": 0.184, "highest_NQR_line_MHz": 0.139}, "H16": {"Vzz_1e21_V_per_m2": 2.68, "asymmetry": 0.03, "isotope": "2H", "quadrupole_coupling_size_MHz": 0.185, "highest_NQR_line_MHz": 0.141}, "H17": {"Vzz_1e21_V_per_m2": 2.88, "asymmetry": 0.05, "isotope": "2H", "quadrupole_coupling_size_MHz": 0.199, "highest_NQR_line_MHz": 0.151}, "H18": {"Vzz_1e21_V_per_m2": 2.78, "asymmetry": 0.02, "isotope": "2H", "quadrupole_coupling_size_MHz": 0.192, "highest_NQR_line_MHz": 0.145}, "O1": {"Vzz_1e21_V_per_m2": 12.2, "asymmetry": 0.23, "isotope": "17O", "quadrupole_coupling_size_MHz": 7.53, "highest_NQR_line_MHz": 2.24}, "O2": {"Vzz_1e21_V_per_m2": 11.5, "asymmetry": 0.27, "isotope": "17O", "quadrupole_coupling_size_MHz": 7.11, "highest_NQR_line_MHz": 2.11}, "N": {"Vzz_1e21_V_per_m2": -9.94, "asymmetry": 0.32, "isotope": "14N", "quadrupole_coupling_size_MHz": 4.91, "highest_NQR_line_MHz": 4.08}, "S": {"Vzz_1e21_V_per_m2": 3.19, "asymmetry": 0.23, "isotope": "33S", "quadrupole_coupling_size_MHz": 5.36, "highest_NQR_line_MHz": 2.7}, "Br": {"Vzz_1e21_V_per_m2": 67.8, "asymmetry": 0.04, "Vzz_axis": "towards a neighbouring C", "isotope": "79Br", "quadrupole_coupling_size_MHz": 506, "highest_NQR_line_MHz": 253}}}, "ground_state": {"method": "r²SCAN+rVV10", "program": "dft", "energy_above_hull_meV_per_atom": 175, "magnetic_order": "none"}, "notes_on_the_results": {"notes": ["By Löwdin's projections, Br's p orbital along the axis of Vzz holds 1.27 electrons, and the two across it 1.96 each on average. These counts move charge from anions to cations, so they compare only between sites with like neighbours, and to about 0.03 electron. In our tests such counts followed large changes of a gradient, but not always those of about 10%.", "Where the asymmetry is near 1, Vzz's sign and axis say little.", "The remaining notes are on the crystal's structure and ground state.", "Its volume ends 10% smaller than in the measured structure from which it began. The calculation leaves out thermal and zero-point expansion."]}, "run_times": {"this_property": ["r²SCAN+rVV10 single point with electric field gradients (72 atoms, 60 k-points): 35 s on 16 vCPUs (Intel Xeon).", "r²SCAN+rVV10 single point (72 atoms, 60 k-points): 57 s on 16 vCPUs (AMD EPYC).", "Together these used 25 vCPU-minutes."]}}